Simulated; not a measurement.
{"conductor": "Ta (bcc)", "boundary": "Σ41 (443)[1-10] symmetric tilt boundary", "disorientation_deg": 55.9, "series": ["The resistance of grain boundaries in Ta (bcc): symmetric tilt about [1-10]", "The resistance of the Σ41 (443)[1-10] symmetric tilt boundary in cubic conductors"], "method": "Landauer transmission at zero bias between two semi-infinite perfect crystals, from plane-wave PAW DFT in our DFT code, in r²SCAN, PBEsol, LAK (the meta-GGA of Lebeda, Aschebrock and Kümmel) and PBEsol+SOC (with spin–orbit coupling), all on one structure. The junction's potential comes from a slab of 211 atoms, with about 15 Å or more of each crystal, k-points that span 38 Å or more, a Gaussian smearing of 0.1 eV and no search for lower electronic states. Each crystal's potential comes from a bulk run of its own. The plane waves fade out smoothly around 330 eV in r²SCAN, 300 eV in PBEsol, 570 eV in LAK and 300 eV in PBEsol+SOC. The conductance per area, G, is averaged over the electrons' energies at 300 K, with the atoms at rest, and is summed over 144 inequivalent k-points in r²SCAN, which the program refined. With G₁ and G₂ the perfect crystals' ballistic conductances, the specific resistance is 1/G − (1/G₁ + 1/G₂)/2, a formula that takes the arriving electrons' directions to be randomised. 1 fΩ m² is 10⁻¹⁵ Ω m². In r²SCAN, PBEsol, LAK and PBEsol+SOC we left out the program's second self-consistent run, at 300 K and on refined k-points.", "structure_found_by": "The clean boundary is flat, ordered and at 0 K. 2,012 trials on interatomic potentials, ranked by the learned potential PET-MAD, proposed its forms. r²SCAN relaxed the best in a periodic bicrystal, whose boundaries are about 13 Å apart, and this is the lowest that ended soundly, or the simplest that ties with it. It was then set between two perfect crystals at r²SCAN's lattice, which were held at the offset of that bicrystal's grains, and r²SCAN relaxed the 25 Å between them again, in a slab with about 7 Å or more of each.", "tests": "On 15 ordered grain boundaries in 11 conductors, 25 Å of each crystal in the slab changed the resistance by at most 0.5%. Relaxing a region about 10 Å thicker around each of those boundaries changed its resistance by at most 2%. As a second code, SIESTA with TBtrans repeated 200 of our smaller ordered boundaries in PBEsol, on the same structures and by the same formula. Of those, 95 had a guest, and 183 were drawn at random. It gave no result on 2 more. Our DFT code's whole resistance differed from SIESTA's by a median 1.3%, and by at most 20%.", "lab_check": "This method missed its lab check. As a share of what measured polycrystals show for each boundary crossed, which is itself uncertain by up to twofold, the median resistance of clean coincidence boundaries was about 90% in Al, 20% in Cu and 20% in Ni. Against less certain measurements it was about 50% in Au and 80% in Mo. Aluminium's coherent twin resisted 9 times as much as in its one measurement, in each of two programs. Earlier studies by this method missed too, as real boundaries in bulk metals resisted more than the calculated ones.", "doubts": ["Some of these results are doubtful; see the notes after them."], "results": {"r²SCAN": {"specific_resistance_fOhm_m2": 0.673, "conductance_per_fOhm_m2": 0.7959, "perfect_crystal's_ballistic_conductance_per_fOhm_m2": 1.71, "percent_of_channels_reflected": 53.5, "program's_estimate_of_the_k_sum's_error_in_the_conductance_percent": 0.8}, "PBEsol": {"specific_resistance_fOhm_m2": 0.624, "conductance_per_fOhm_m2": 0.84, "perfect_crystal's_ballistic_conductance_per_fOhm_m2": 1.76, "percent_of_channels_reflected": 52.4, "program's_estimate_of_the_k_sum's_error_in_the_conductance_percent": 0.8}, "LAK": {"specific_resistance_fOhm_m2": 0.746, "conductance_per_fOhm_m2": 0.7367, "perfect_crystal's_ballistic_conductance_per_fOhm_m2": 1.64, "percent_of_channels_reflected": 55.0, "program's_estimate_of_the_k_sum's_error_in_the_conductance_percent": 0.8}, "PBEsol+SOC": {"specific_resistance_fOhm_m2": 0.635, "conductance_per_fOhm_m2": 0.8299, "perfect_crystal's_ballistic_conductance_per_fOhm_m2": 1.76, "percent_of_channels_reflected": 52.7, "program's_estimate_of_the_k_sum's_error_in_the_conductance_percent": 0.9}}, "range_across_methods_as_percent_of_their_mean": 18.3, "resistivity_that_one_such_boundary_across_a_line_every_10_nm_would_add_uOhm_cm": {"r²SCAN": 6.73, "PBEsol": 6.24, "LAK": 7.46, "PBEsol+SOC": 6.35}, "copper_calculated_likewise": {"boundary": "Σ5 (210)[001] symmetric tilt boundary", "specific_resistance_fOhm_m2": {"r²SCAN": 0.142, "PBEsol": 0.14, "LAK": 0.146}, "this_boundary's_over_that": {"r²SCAN": 4.7, "PBEsol": 4.5, "LAK": 5.1}}, "the_boundary": {"about": "In r²SCAN, for the clean boundary in the periodic bicrystal. A bond joins atoms within 3.99 Å. An atom is disturbed if its neighbours lie, as a root mean square, over a tenth of the shortest bond from their places in either grain. The grains are distorted even in their middles, so the bicrystal's two boundaries interact. ", "lattice_constants_A": [3.305, 3.305, 3.305], "energy_J_m2": 1.416, "excess_volume_A3_per_A2": 0.11, "repeat's_area_A2": 69.9, "the_boundary's_plane_is": "no mirror or glide plane", "disturbed_atoms_per_nm2": 28.6, "net_bonds_missing_per_nm2": 5.7, "shortest_distances_A": {"bicrystal": {"Ta–Ta": 2.52}, "bulk": {"Ta–Ta": 2.86}}}, "its_electrons": {"method": "r²SCAN", "percent_reflected_at_0.15_eV_below_the_Fermi_level_at_it_and_0.15_eV_above": [54, 53, 53], "least_and_most_Bader_charge_e": {"between_the_crystals": {"Ta": [-0.34, 0.23]}, "in_the_lower_crystal": {"Ta": 0.0}}}, "structure": {"repeat_in_the_plane_A": [[4.6737, 0.0, 0.0], [2.3369, 14.9632, 0.0]], "lower_crystal": {"fills_the_heights_below_A": 0.435, "vectors_A": [[-4.6737, 0.0, 0.0], [-2.3369, -14.9632, 0.0], [0.0, -5.4743, 0.2581]], "atoms_A": [["Ta", 4.674, 0.154, 6.242]]}, "atoms_between_A": [["Ta", 4.674, 0.872, 0.553], ["Ta", 2.337, 10.383, 0.824], ["Ta", 2.337, 4.905, 1.077], ["Ta", 4.674, 14.389, 1.34], ["Ta", 4.674, 8.925, 1.59], ["Ta", 4.674, 3.433, 1.84], ["Ta", 2.337, 12.929, 2.125], ["Ta", 2.337, 7.476, 2.368], ["Ta", 2.337, 1.973, 2.643], ["Ta", 4.674, 11.476, 2.909], ["Ta", 4.674, 6.004, 3.129], ["Ta", 4.674, 0.499, 3.427], ["Ta", 2.337, 10.024, 3.676], ["Ta", 2.337, 4.54, 3.902], ["Ta", 4.674, 14.011, 4.209], ["Ta", 4.674, 8.576, 4.436], ["Ta", 4.674, 3.068, 4.662], ["Ta", 2.337, 12.559, 4.977], ["Ta", 2.337, 7.116, 5.176], ["Ta", 2.337, 1.579, 5.47], ["Ta", 4.674, 11.117, 5.764], ["Ta", 4.674, 5.657, 5.936], ["Ta", 4.674, 0.101, 6.3], ["Ta", 2.337, 9.656, 6.512], ["Ta", 2.337, 4.186, 6.689], ["Ta", 4.674, 13.628, 7.079], ["Ta", 4.674, 8.214, 7.266], ["Ta", 4.674, 2.703, 7.421], ["Ta", 2.337, 12.19, 7.876], ["Ta", 2.337, 6.757, 8.004], ["Ta", 2.337, 1.199, 8.315], ["Ta", 4.674, 10.735, 8.603], ["Ta", 4.674, 5.292, 8.726], ["Ta", 2.337, 14.702, 9.24], ["Ta", 2.337, 9.321, 9.402], ["Ta", 2.337, 3.85, 9.504], ["Ta", 4.674, 13.211, 9.896], ["Ta", 4.674, 7.814, 10.035], ["Ta", 4.674, 2.403, 10.04], ["Ta", 2.337, 6.409, 10.907], ["Ta", 2.337, 11.849, 10.918], ["Ta", 2.337, 0.773, 11.106], ["Ta", 4.674, 10.268, 11.338], ["Ta", 4.674, 4.871, 11.42], ["Ta", 4.674, 1.852, 12.489], ["Ta", 2.337, 8.932, 12.549], ["Ta", 2.337, 3.435, 12.554], ["Ta", 4.674, 12.774, 12.567], ["Ta", 4.674, 7.354, 12.679], ["Ta", 2.337, 14.137, 13.103], ["Ta", 4.674, 10.092, 13.974], ["Ta", 4.674, 4.595, 13.983], ["Ta", 2.337, 0.59, 14.014], ["Ta", 2.337, 6.162, 14.083], ["Ta", 2.337, 11.615, 14.363], ["Ta", 4.674, 2.016, 15.068], ["Ta", 4.674, 7.545, 15.274], ["Ta", 4.674, 12.994, 15.32], ["Ta", 2.337, 3.549, 15.667], ["Ta", 2.337, 9.04, 15.795], ["Ta", 2.337, 14.42, 16.101], ["Ta", 4.674, 4.981, 16.577], ["Ta", 4.674, 10.46, 16.659], ["Ta", 2.337, 0.933, 16.933], ["Ta", 2.337, 6.469, 17.191], ["Ta", 2.337, 11.916, 17.379], ["Ta", 4.674, 2.403, 17.768], ["Ta", 4.674, 7.909, 17.977], ["Ta", 4.674, 13.345, 18.178], ["Ta", 2.337, 3.87, 18.523], ["Ta", 2.337, 9.358, 18.715], ["Ta", 2.337, 14.801, 18.963], ["Ta", 4.674, 5.349, 19.303], ["Ta", 4.674, 10.817, 19.484], ["Ta", 2.337, 1.293, 19.783], ["Ta", 2.337, 6.807, 20.046], ["Ta", 2.337, 12.264, 20.268], ["Ta", 4.674, 2.771, 20.559], ["Ta", 4.674, 8.27, 20.798], ["Ta", 4.674, 13.715, 21.053], ["Ta", 2.337, 4.238, 21.337], ["Ta", 2.337, 9.718, 21.565], ["Ta", 4.674, 0.21, 21.818], ["Ta", 4.674, 5.705, 22.104], ["Ta", 4.674, 11.173, 22.328], ["Ta", 2.337, 1.672, 22.605], ["Ta", 2.337, 7.168, 22.868], ["Ta", 2.337, 12.624, 23.112], ["Ta", 4.674, 3.134, 23.386], ["Ta", 4.674, 8.62, 23.645], ["Ta", 4.674, 14.082, 23.897], ["Ta", 2.337, 4.601, 24.162], ["Ta", 2.337, 10.074, 24.419], ["Ta", 4.674, 0.578, 24.681], ["Ta", 4.674, 6.052, 24.953]], "upper_crystal": {"fills_the_heights_above_A": 25.061, "vectors_A": [[4.6737, 0.0, 0.0], [2.3369, 14.9632, 0.0], [0.0, 5.4743, 0.2581]], "atoms_A": [["Ta", 2.337, 14.809, 18.997]]}}, "notes_on_the_results": {"doubts": ["In the transmission's longer slab r²SCAN leaves a force of 0.13 eV/Å on a relaxed atom."]}, "run_times": ["r²SCAN relaxation between two leads, in our DFT code (149 atoms): 27 s on one H100.", "r²SCAN transmission in our DFT code (211 atoms): 381 s on one H100.", "PBEsol transmission in our DFT code (211 atoms): 363 s on one H100.", "LAK transmission in our DFT code (211 atoms): 403 s on one H100.", "PBEsol+SOC transmission in our DFT code (211 atoms): 2,115 s on one H100."]}